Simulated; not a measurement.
{"property": "core-level binding energies and their shifts (XPS)", "surface": "bare NiSi(010), in the setting Pnma, whose b is the shortest axis", "species": "NMe3 (trimethylamine), adsorbed whole. Its N is bonded to 1 Si of the surface.", "structure_from": "r²SCAN+rVV10 in our DFT code relaxed it, after a search with a learned potential. It's the lowest structure found in which the adsorbate stays whole, and its reactions, which may lead lower, weren't searched for. In that functional it lies at -1.50 eV from the clean slab and the free adsorbate.", "series": ["Core levels after adsorption of ammonia and the methylamines on bare NiSi(010), in the setting Pnma, whose b is the shortest axis, changing the number of methyl groups", "Core levels after adsorption of NMe3 on bare silicides and aluminides, changing the compound"], "slab": "The slab was cut from the bulk crystal, with 5 atomic layers. The lowest 2 are held at the bulk's places. Here its cell has 40 Ni, 40 Si, 3 C, N and 9 H in all, on 1.13 nm², which makes 0.89 of the added species per nm². This five-layer slab takes a (1×2) distortion of up to 0.5 Å, which is calculated and not a measured one, and an adsorbate can change it. The clean face is metastable, as a rearranged form of a slab of 80 atoms lies about 0.1 eV lower in r²SCAN+rVV10.", "definition": "A binding energy is the energy that takes one electron out of that atom's core shell, with the other electrons relaxed and the nuclei held, as in the main line of an X-ray photoelectron spectrum (XPS). It counts from the Fermi level. For a shift from a gas, the clean face's work function is added. A shift is this line less the other, so that a positive one is a higher binding energy. Its initial-state part is the change in the depth of the shell's Kohn–Sham level without a hole, and its final-state part is the rest, which is negative where the hole is better screened. Satellites, multiplets and vibrations are left out.", "method": "Plane-wave PAW DFT in VASP 6.6.1, in r²SCAN, RPBE and PBEsol, all on that one structure, with a cutoff of 450 eV, real-space projectors, Gaussian smearing of 0.15 eV, a shifted 3×3 mesh, and the Coulomb kernel cut off across the vacuum. The PAW files are Ni, Si_GW, C, N_GW and H. Each energy is the difference of two self-consistent total energies, with and without the hole (ΔSCF). The hole is spherical and has no spin, and the rest of the core is frozen. The runs have no spin. The electron goes to the Fermi level. Our own classical correction, for a charge and its mirror image with the calculated dipole, takes out the repulsion of the hole's periodic images. Charges are Bader's, from critic2, and count the hole's own. They're only a rough guide to a shift, since a hole makes its atom's basin swell, and the border between two atoms of one element moves easily. So a species' gain of Bader electrons overstates what the hole draws from the slab, most of all where its atom is bonded to the surface. A bond here is a distance within about 0.4 Å of the sum of two covalent radii.", "scale": "The calculation gives only differences, so each functional is made to match one measured line of each element, which no shift depends on: N 1s at 405.52 eV in NH3 gas (as given by Jana and Herbert, 2023); C 1s at 290.84 eV in CH4 gas (as given by Wang and Chong, 2025); Si 2p3/2 at 107.1 eV in SiH4 gas (our estimate from the 107.3 eV that Ozaki et al., 2016 give for Si 2p, which we take for the doublet's centre); Ni 2p3/2 at 852.8 eV from the Fermi level in NiAl (as given by Hsu et al., 1988).", "known_errors": "Our lab check was on faces of metals, clean and with atoms or small molecules. r²SCAN missed 19 measured shifts of the substrate's own top atoms by 0.07 eV on average, or 20% of their mean size (RPBE by 0.06 eV and PBEsol by 0.06 eV), and by 0.1 at most, and had the right sign in 15 of the 15 of 0.2 eV or more. It missed 34 binding energies by 0.20 eV on average, or 0.05% (RPBE by 0.26 eV and PBEsol by 0.27 eV), and by 0.7 at most. In a change of those from one species or surface to another it missed by 0.29 eV, or 23% of the changes' mean size. That met our own marks. It had no case like this one, with such a species on this sort of substrate, so these values' errors may be larger. The scale of Ni is set in a metallic crystal, and carries over to other materials less well. On such scales r²SCAN's binding energies of gases were off from measurements by -0.1 to +0.1 eV for Sn, -1.2 to -0.3 eV for Ti, -1.1 to -0.3 eV for Cr, +0.3 to +0.4 eV for Fe and +0.2 to +0.9 eV for Co (at most 0.3%), and no other element was tested. A distance between such a line and another element's has that error too, and shifts between like compounds should be surer. On the molecules by which we chose the PAW files, r²SCAN's shifts differed on average from those of all-electron PySCF, whose whole core relaxes, by 0.04 eV for N (1%; 8 molecules; 0.02 eV in the final-state part alone), 0.05 eV for C (1%; 10 molecules; 0.03 eV in the final-state part alone), 0.18 eV for Si (7%; 6 molecules; 0.11 eV in the final-state part alone) and 0.08 eV for Ni (8%; 3 molecules; 0.23 eV in the final-state part alone). In tests on Al, Cu or Ru, a line moved by 0.02 eV on average and 0.07 at most with the holes twice as far apart, at the same coverage (6 holes, in PBEsol); by 0.01 eV on average and 0.02 at most with a finer k-mesh (6 holes, in PBEsol); by 0.04 eV on average and 0.14 at most with a cutoff of 600 eV and exact projectors (6 holes, in r²SCAN). At the top of a tall species the holes' distance moved one by 0.11 eV. No thicker slab of a metal was tested. No shift of a surface species from a free molecule was checked against measurements, and such a one also has the error of the face's vacuum level. The lines are for this coverage, and include the field of the species in the other cells. In three PBEsol tests outside metals, a quarter of the coverage moved a line by 0.14 to 0.37 eV, or 14 to 27% of the species' change to the vacuum level. A line also depends on its structure: bonds 0.02 Å shorter moved one molecule's Hf 4f by 0.22 eV.", "substrate": {"about": "Its own lines are of a hole in a supercell of 96 atoms of the bulk crystal, at the slab's calculated lattice. The scales' crystals have lattices of their own, so even a pure metal's line can differ a little from the one that sets its scale.", "binding_energy_eV": {"Ni 2p3/2": {"r²SCAN": 853.74, "RPBE": 853.68, "PBEsol": 853.66}, "Si 2p3/2": {"r²SCAN": 99.57, "RPBE": 99.68, "PBEsol": 99.77}}, "clean_face's_work_function_eV": {"r²SCAN": 4.72, "RPBE": 4.54, "PBEsol": 4.73}, "work_function_with_the_species_in_r²SCAN_eV": 3.5}, "lines": [{"line": "N 1s", "atom": "N1", "which_is": "N in NMe3, bonded to 3 C, and to Si of the surface", "atoms_like_it_with_itself": 1, "bond_lengths_ang": {"C": [1.48, 1.48, 1.48], "surface Si": [2.05]}, "height_over_the_clean_face's_outermost_heavy_atom_ang": 2.0, "binding_energy_eV": {"r²SCAN": 401.12, "RPBE": 401.11, "PBEsol": 401.19}, "shifts": [{"from": "free NMe3's N bonded to 3 C", "eV": {"r²SCAN": 1.09, "RPBE": 0.91, "PBEsol": 1.0}, "initial-state_part_in_r²SCAN_eV": 3.74, "final-state_part_in_r²SCAN_eV": -2.65}], "in_r²SCAN": {"bader_charge_without_and_with_the_hole_e": [-1.3, -1.21], "species'_gain_of_bader_electrons_with_the_hole": 0.31, "correction_for_the_hole's_images_already_included_eV": -0.05}}, {"line": "C 1s", "atom": "C2", "which_is": "C in NMe3, bonded to 3 H and N", "atoms_like_it_with_itself": 3, "bond_lengths_ang": {"H": [1.09, 1.09, 1.09], "N": [1.48]}, "height_over_the_clean_face's_outermost_heavy_atom_ang": 2.4, "binding_energy_eV": {"r²SCAN": 286.3, "RPBE": 286.27, "PBEsol": 286.19}, "shifts": [{"from": "free NMe3's C bonded to 3 H and N", "eV": {"r²SCAN": -0.25, "RPBE": -0.41, "PBEsol": -0.36}, "initial-state_part_in_r²SCAN_eV": 1.97, "final-state_part_in_r²SCAN_eV": -2.22}], "in_r²SCAN": {"bader_charge_without_and_with_the_hole_e": [0.28, -0.83], "species'_gain_of_bader_electrons_with_the_hole": 0.32, "range_of_the_like_atoms'_initial-state_shifts_from_this_one_eV": [-0.02, 0.13], "correction_for_the_hole's_images_already_included_eV": -0.06}}, {"line": "Si 2p3/2", "atom": "Si3", "which_is": "surface Si bonded to 4 Ni, and to N of the species", "atoms_like_it_with_itself": 1, "bond_lengths_ang": {"Ni": [2.28, 2.34, 2.47, 2.49], "species N": [2.05]}, "height_over_the_clean_face's_outermost_heavy_atom_ang": 0.0, "binding_energy_eV": {"r²SCAN": 100.01, "RPBE": 100.08, "PBEsol": 100.18}, "shifts": [{"from": "the substrate's own line", "eV": {"r²SCAN": 0.45, "RPBE": 0.41, "PBEsol": 0.41}, "initial-state_part_in_r²SCAN_eV": 0.42, "final-state_part_in_r²SCAN_eV": 0.03}], "in_r²SCAN": {"bader_charge_without_and_with_the_hole_e": [0.72, 0.03], "correction_for_the_hole's_images_already_included_eV": 0.0}}], "agreement_of_the_functionals": {"shifts_whose_sign_they_agree_on": 3, "shifts_whose_sign_they_disagree_on": 0, "their_mean_span": "0.13 eV, or 21% of the shifts' mean size"}, "clean_face's_top_atoms'_binding_energies_in_r²SCAN_eV": ["Si bonded to 4 Ni and Si, 0.0 Å deep: 98.99", "Si bonded to 5 Ni, 0.0 Å deep: 99.49", "Si bonded to 6 Ni and Si, 1.7 Å deep: 99.35"], "structure": {"about": "In Å, with z along the outward normal. The atoms with lines are numbered, and the rest of the species and the slab's nearest atoms follow.", "cell_ang": [[10.179, 0.0, 0.0], [0.0, 11.095, 0.0], [0.0, 0.0, 21.0]], "atoms": ["N1 0.00 0.00 0.00", "C2 1.42 -0.02 0.43", "Si3 -0.13 0.52 -1.98", "C -0.61 -1.32 0.27", "C -0.72 1.03 0.79", "H -1.66 -1.29 -0.02", "H -0.10 -2.09 -0.32", "H -0.53 -1.55 1.33", "H -0.25 2.00 0.63", "H -0.68 0.76 1.85", "H -1.76 1.07 0.46", "H 1.95 -0.78 -0.14", "H 1.47 -0.25 1.49", "H 1.86 0.96 0.22", "Ni 0.98 2.50 -2.15", "Ni -1.42 -0.88 -3.35", "Ni 1.10 -1.14 -3.33", "Ni -1.53 2.57 -1.74", "Si 2.30 0.98 -3.15", "Si -2.69 0.99 -3.09", "Si -2.72 -2.66 -2.29", "Si -0.63 2.73 -3.75", "Si 2.39 -2.66 -2.28", "Si -0.21 -3.03 -3.16", "Ni 3.55 2.54 -1.74", "Ni 1.01 6.50 -1.75", "Si 0.14 -0.21 -5.19", "Ni -1.54 -4.55 -2.15", "Si -0.26 4.56 -1.84"]}, "run_times": ["the ground state of a slab in VASP, in PBEsol and then RPBE and then r²SCAN (93 atoms): 1,991 s on 16 vCPUs (Intel Xeon).", "a core hole of a slab in VASP, in PBEsol and then RPBE and then r²SCAN, 3 runs (93 atoms): 904 to 2,445 s each on 16 vCPUs (AMD EPYC, Intel Xeon)."]}